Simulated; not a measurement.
{"formula": "YbCdSn", "space_group": "P-62m", "property": "relaxed structure and formation energy", "method": {"name": "r²SCAN", "program": "dft", "known_error": "On alloys and other crystals with few anions or none in our tests, it missed measured formation enthalpies by 0.05 eV per atom and volumes by 1.5% on average."}, "notes": ["A learned potential took the relaxation's first steps, and DFT finished it. No distortion of lower symmetry was looked for, except any that an order of spins or orbitals brings, so the crystal may be unstable against one.", "The hull is built from a list of measured and predicted phases of these elements, in the same method. Most of those were relaxed by a learned potential and then loosely by DFT, which in a few left the potential's cell as it was.", "A label such as Sn1 counts that element's sites, in the structure's order.", "The formation energy is relative to fcc Yb, hcp Cd and grey Sn.", "r²SCAN binds trivalent Yb too weakly, by about 0.6 eV for each Yb atom beyond its usual error, and divalent YbCl₂ by 0.4, in our tests against measurement. It also puts Yb's filled 4f levels too high, which narrows the gap of a compound of divalent Yb or closes it. r²SCAN puts grey tin, the reference for Sn, about 0.1 eV per atom too far below white tin, the metal (against the real difference in Mehl et al., arXiv:2010.07168). So a metal's formation energy can be about 0.1 eV too high for each Sn atom, as our fit to measured intermetallics also finds, with a wide scatter. That changes its energy above the hull only where elemental Sn is a competing phase."], "caution": "Some of these results are doubtful; see the notes after them.", "values": {"formation_energy_eV_per_atom": -0.573, "energy_above_hull_meV_per_atom": 0, "cohesive_energy_eV_per_atom": 2.69, "band_gap_eV": 0.0, "states_at_fermi_level_per_eV_per_atom": 0.17, "unenhanced_sommerfeld_coefficient_mJ_per_K2_per_mol_of_atoms": 0.41, "density_g_per_cm3": 8.7, "volume_Å3_per_atom": 25.72, "magnetic_order": "none", "formation_energy_with_spin_orbit_eV_per_atom": -0.563, "band_gap_with_spin_orbit_eV": 0.0, "states_at_fermi_level_with_spin_orbit_per_eV_per_atom": 0.51, "dimensions_of_bonding": 3, "is_polar": false, "nearest_neighbours_Å": {"Cd–Sn": 2.9, "Yb–Sn": 3.22}, "neighbours": {"Yb": "5 Sn (1 at 3.22 and 4 at 3.24 Å), 6 Cd (2 at 3.39 and 4 at 3.64 Å) and 4 Yb at 3.93 Å", "Cd": "4 Sn (2 at 2.90 and 2 at 3.00 Å), 2 Cd at 3.29 Å and 6 Yb (2 at 3.39 and 4 at 3.64 Å)", "Sn1": "6 Cd at 3.00 Å and 3 Yb at 3.22 Å", "Sn2": "3 Cd at 2.90 Å and 6 Yb at 3.24 Å"}, "lowest_mixture_of_other_formulas": [{"formula": "YbSn", "space_group": "Cmcm", "share_of_atoms": 0.476, "formation_energy_eV_per_atom": -0.736, "structure_is_by_analogy": true}, {"formula": "YbCd6", "space_group": "I23", "share_of_atoms": 0.333, "formation_energy_eV_per_atom": -0.228, "structure_is_from": "the Materials Project"}, {"formula": "YbCdSn2", "space_group": "P4/mmm", "share_of_atoms": 0.191, "formation_energy_eV_per_atom": -0.427, "structure_is_by_analogy": true}], "energy_above_that_mixture_meV_per_atom": -65}, "measured": ["The measured Sommerfeld coefficient is 28 mJ/K² per mole of formula units, from 4 to 7 K, from the heat capacity, on single crystals (Laha et al., arXiv:2012.09095, 2020).", "Measured: Sommerfeld coefficient 9.33 mJ/(K² mol of atoms) (from 4 to 7 K, from the heat capacity, on single crystals)."], "structure": {"cell": {"a": 7.598, "c": 4.629}, "sites": [["Yb", "3f", 0.4238, 0, 0], ["Cd", "3g", 0.7497, 0, 0.5], ["Sn", "1a", 0, 0, 0], ["Sn", "2d", "1/3", "2/3", 0.5]], "relaxed_in": "r²SCAN", "before_relaxation": {"source": "a calculated one from the Materials Project", "space_group": "P-62m", "cell": {"a": 7.67, "c": 4.687}, "sites": [["Yb", "3f", 0.4254, 0, 0], ["Cd", "3g", 0.747, 0, 0.5], ["Sn", "1a", 0, 0, 0], ["Sn", "2d", "1/3", "2/3", 0.5]]}}, "notes_on_the_results": {"notes": ["The values with spin–orbit coupling rest on a further run, with no atom moved. All the others leave it out. The coupling's change in the states at the Fermi level is so large that it may come from a sharp peak in the density of states, and is then unreliable.", "The states at the Fermi level are averaged over about 0.1 eV. Its bands overlap so little that this average may be what gives it most of them, so they and the Sommerfeld coefficient are only rough.", "The YbSn in the mixture lies 13 meV per atom below a measured form, which is in space group P4/mmm (COD 1541076).", "Another structure of this formula, one built by analogy with a form of EuCdSn, in space group P6_3mc, lies 4 meV per atom below the crystal, which counts as a tie, and has nearly the same volume.", "The relaxed crystal is itself among the listed phases, one from the Materials Project, and the Materials Project or the COD lists a sample in its space group.", "No lower state came from starting with parallel spins.", "It has no gap, as the valence and conduction bands overlap, by at least 0.19 eV.", "With spin–orbit coupling it has no gap, as the valence and conduction bands overlap by at least 0.17 eV. Without it there is none, as they overlap by at least 0.19 eV. The two overlaps come from different k-points, so a change in them needn't all be the coupling's.", "Its bands, in r²SCAN, touch or overlap only slightly, and that functional can close a real gap."]}, "run_times": {"relaxation_and_ground_state": ["r²SCAN single point, 5 runs (9 atoms): from 24 s (200 k-points, light settings) to 2.0 min (200 k-points, spin-polarised, light settings) on 4 vCPUs (AMD EPYC), summing to 5.1 min.", "r²SCAN relaxation (9 atoms, 200 k-points, 5 steps): 2.6 min on 4 vCPUs (AMD EPYC).", "r²SCAN single point with band energies, 2 runs (9 atoms, 243 k-points): 32 s (bands at 108 k-points) and 46 s (bands at 298 k-points) on 16 vCPUs (AMD EPYC).", "r²SCAN single point with band energies (9 atoms, 243 k-points, bands at 22 k-points): 47 s on 4 vCPUs (AMD EPYC).", "r²SCAN single point with density of states (9 atoms, 112 k-points, 896-point k-mesh for the density of states): 45 s on 4 vCPUs (AMD EPYC).", "r²SCAN+SOC single point with density of states (9 atoms, 112 k-points, 896-point k-mesh for the density of states): 2.3 min on 16 vCPUs (AMD EPYC).", "r²SCAN+SOC single point with band energies (9 atoms, 112 k-points, bands at 10 k-points): 72 s on 16 vCPUs (AMD EPYC).", "Together these used 1.9 vCPU-hours."]}}